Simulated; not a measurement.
{"guest": "C", "face": "C49-TiSi₂(021)", "about": "C in place of Si, from the face inwards. That bears on whether it gathers at the face of a growing film of TiSi2, or is buried in it. The face was cut from the crystal with a = 3.54, b = 13.59, c = 3.57 Å, with Si outermost. By rev-vdW-DF2's static energies this ending would take up more Si even at the film's Si-poor limit, so the real face would probably be partly covered.", "method": "Plane-wave PAW DFT in VASP 6.6.1, with its usual datasets at 450 eV. rev-vdW-DF2 made the structures, from the proposals of the learned potential PET-MAD. RPBE, BEEF-vdW and r²SCAN+rVV10 are single points on those, with all lengths scaled to each one's own lattice. The face is an ideal one, in a small cell with no other defect, and energies are electronic unless they say otherwise. The slab is Ti24Si48, 11.8 Å thick with its lowest 24 atoms held, in a cell of 0.81 nm² by 25.3 Å. Its k-mesh is 2×2 shifted for structures and 4×4 shifted for energies, which are extrapolated from a Gaussian smearing of 0.2 eV, and have a dipole correction. The slab's runs have no spin, and each state was tested for a magnet from one start in rev-vdW-DF2. Against rev-vdW-DF2's, lengths are +0.8% in RPBE, -0.1% in BEEF-vdW, -0.4% in r²SCAN+rVV10. The guest is counted from CH4 less 2 H2, in the gas, and the atom that it replaces from solid Si, which needn't be in equilibrium with this compound.", "search": "One Si atom was replaced in each of 4 of its planes, which belong to 2 unlike sublattices. Energies are compared within each. At each site, PET-MAD relaxed 32 starts up to 1.5 Å off the site, and DFT the lowest one or two that stayed within 2.4 Å of it and left the other atoms on theirs. Any structure in which whole planes of the film had slid was set aside, even if lower, since these values are for the unfaulted film. The guest may be lower between the atoms, on top of the face, or where a neighbour has filled the site, none of which is sought here, and nor is any barrier.", "known_errors": ["Our check against measurements, mostly quoted ones, had only lone atoms in pure metals, with no halogen and only two on a lattice site. It added the interstitials' zero-point energies. For the deepest H's energy against the enthalpy of solution in the bulk, in 14 cases (H), rev-vdW-DF2 was off by a mean 0.11 eV (24% of their mean size), and by 21% in the changes between them, which met our mark. The first figure is 42% in RPBE, 52% in BEEF-vdW and 23% in r²SCAN+rVV10. For the face's state against the deepest, beside the enthalpy of segregation, in 15 cases (C, S, Si and H), rev-vdW-DF2 was off by a mean 0.29 eV (23% of their mean size), and by 56% in the changes between them, which missed our mark. The first figure is 25% in RPBE, 25% in BEEF-vdW and 30% in r²SCAN+rVV10. Those on a lattice site were off by 0.70 eV (50%) and 0.75 eV (79%), against measurements that we had marked beforehand as weak.", "In random samples, the differences between a case's states and tops moved by a mean 0.01 eV (1% of their mean size) and at most 0.10 eV, in 174 cases, with two more k-points each way in rev-vdW-DF2. Lone atoms' formation energies then moved by a mean 0.01 eV (1% of their mean size) and at most 0.14 eV, in 171 cases. The Bader charges' grid wasn't tested.", "Our DFT code, a second code with its own datasets, differed on the energies between states and tops by a mean 0.02 eV (1% of their mean size) and at most 0.14 eV, in 122 cases, and in r²SCAN+rVV10 by a mean 0.02 eV (1% of their mean size) and at most 0.15 eV, in 122 cases. It didn't repeat the formation energies.", "On lattice sites, a larger slab moved those differences in rev-vdW-DF2 by a mean 0.11 eV (13% of their mean size) and at most 0.53 eV, in 18 cases, and the formation energies by a mean 0.09 eV (5% of their mean size) and at most 0.59 eV, in 20 cases.", "Between the atoms, a larger slab moved those differences in rev-vdW-DF2 by a mean 0.08 eV (4% of their mean size) and at most 0.37 eV, in 9 cases, and the formation energies by a mean 0.05 eV (4% of their mean size) and at most 0.20 eV, in 9 cases.", "With three times the starts, on the same potential, 1 of 119 states and 1 of 15 tops were new or over 0.05 eV lower."], "sites": [{"site_under_the_outermost_atoms_Å": 0.0, "sublattice": "A", "the_guest_lies": "in the site", "formation_energy_eV": {"rev-vdW-DF2": 2.1, "RPBE": 2.39, "BEEF-vdW": 2.11, "r²SCAN+rVV10": 2.2, "range": "0.29 eV, 13% of their mean size", "signs": "agree"}, "energy_over_that_at_5.4_Å_eV": {"rev-vdW-DF2": -0.79, "RPBE": -0.89, "BEEF-vdW": -0.91, "r²SCAN+rVV10": -0.86, "range": "0.12 eV, 14% of their mean size", "signs": "agree"}, "in_rev-vdW-DF2": {"move_off_the_site_Å": 0.72, "height_over_the_clean_face's_outermost_atoms_Å": -0.7, "nearest_neighbours_Å": {"Si": [1.86], "Ti": [2.18, 2.18, 2.36, 2.36]}, "bader_charge_e": -1.86, "largest_move_of_a_film_atom_Å": 0.23, "it_and_its_neighbours_Å": "C 0.00 0.00 -0.70; Si -0.08 0.05 -2.55; Ti -2.08 -0.54 -1.03; Ti -0.23 2.14 -1.03; Ti 0.41 -2.25 -1.27; Ti 2.25 0.42 -1.27"}}, {"site_under_the_outermost_atoms_Å": 0.3, "sublattice": "B", "the_guest_lies": "beside or over the vacancy, rather than in it", "formation_energy_eV": {"rev-vdW-DF2": 2.82, "RPBE": 3.03, "BEEF-vdW": 2.86, "r²SCAN+rVV10": 3.0, "range": "0.21 eV, 7% of their mean size", "signs": "agree"}, "energy_over_that_at_5.1_Å_eV": {"rev-vdW-DF2": -1.22, "RPBE": -1.45, "BEEF-vdW": -1.36, "r²SCAN+rVV10": -1.38, "range": "0.23 eV, 17% of their mean size", "signs": "agree"}, "in_rev-vdW-DF2": {"move_off_the_site_Å": 1.86, "height_over_the_clean_face's_outermost_atoms_Å": -1.03, "nearest_neighbours_Å": {"Si": [1.91, 1.97], "Ti": [2.02, 2.02]}, "bader_charge_e": -1.94, "largest_move_of_a_film_atom_Å": 0.23, "it_and_its_neighbours_Å": "C 0.00 0.00 -1.03; Si -1.34 0.93 -0.04; Si 0.16 -0.11 -2.99; Ti -1.30 -1.53 -1.29; Ti 0.97 1.76 -1.29"}}, {"site_under_the_outermost_atoms_Å": 5.1, "sublattice": "B", "the_guest_lies": "in the site", "formation_energy_eV": {"rev-vdW-DF2": 4.04, "RPBE": 4.47, "BEEF-vdW": 4.22, "r²SCAN+rVV10": 4.39, "range": "0.43 eV, 10% of their mean size", "signs": "agree"}, "in_rev-vdW-DF2": {"move_off_the_site_Å": 0.33, "height_over_the_clean_face's_outermost_atoms_Å": -4.8, "nearest_neighbours_Å": {"Si": [2.08, 2.08], "Ti": [2.35]}, "bader_charge_e": -1.53, "largest_move_of_a_film_atom_Å": 0.21, "it_and_its_neighbours_Å": "C 0.00 0.00 -4.80; Si 0.45 1.66 -3.62; Si -1.39 -1.01 -3.62; Ti -1.92 1.33 -4.53"}}, {"site_under_the_outermost_atoms_Å": 5.4, "sublattice": "A", "the_guest_lies": "in the site", "formation_energy_eV": {"rev-vdW-DF2": 2.89, "RPBE": 3.28, "BEEF-vdW": 3.02, "r²SCAN+rVV10": 3.07, "range": "0.39 eV, 13% of their mean size", "signs": "agree"}, "in_rev-vdW-DF2": {"move_off_the_site_Å": 0.42, "height_over_the_clean_face's_outermost_atoms_Å": -5.32, "nearest_neighbours_Å": {"Si": [2.0, 2.02]}, "bader_charge_e": -1.92, "largest_move_of_a_film_atom_Å": 0.22, "it_and_its_neighbours_Å": "C 0.00 0.00 -5.32; Si 1.43 -0.99 -6.31; Si 0.19 -0.13 -3.31"}}], "run_times": ["rev-vdW-DF2 single points on a crystal at several volumes in VASP, 2 runs (2 to 6 atoms): 395 to 1,139 s each on 16 vCPUs (AMD EPYC).", "RPBE single points on a crystal at several volumes in VASP, 2 runs (2 to 6 atoms): 23 to 303 s each on 16 vCPUs (AMD EPYC, Intel Xeon).", "BEEF-vdW single points on a crystal at several volumes in VASP, 2 runs (2 to 6 atoms): 395 to 1,017 s each on 16 vCPUs (AMD EPYC).", "r²SCAN+rVV10 single points on a crystal at several volumes in VASP, 2 runs (2 to 6 atoms): 367 to 1,072 s each on 16 vCPUs (AMD EPYC).", "a search with the learned potential PET-MAD, 5 runs (72 atoms): 45 to 85 s each on 16 vCPUs (AMD EPYC).", "rev-vdW-DF2 relaxation of a slab in VASP, with the learned potential PET-MAD choosing the steps, 8 runs (72 atoms): 470 to 910 s each on 16 vCPUs (AMD EPYC, Intel Xeon).", "rev-vdW-DF2 single point on a slab in VASP, with Bader's charges by critic2, 5 runs (72 atoms): 816 to 1,480 s each on 16 vCPUs (AMD EPYC, Intel Xeon).", "RPBE, BEEF-vdW and r²SCAN+rVV10 single points on a slab in VASP, 5 runs (72 atoms): 3,982 to 6,117 s each on 16 vCPUs (AMD EPYC, Intel Xeon).", "rev-vdW-DF2 test for spin in VASP, 5 runs (72 atoms): 745 to 4,107 s each on 16 vCPUs (AMD EPYC, Intel Xeon).", "rev-vdW-DF2 relaxation of a molecule, and its single points in four functionals, in VASP, 2 runs (2 to 5 atoms): 132 to 153 s each on 16 vCPUs (AMD EPYC)."]}